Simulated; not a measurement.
{"formula": "MgAuZn", "space_group": "P6_3/mmc", "property": "plasma frequency and Fermi velocity", "method": {"name": "r²SCAN", "program": "The DFT code and BoltzTraP2 26.3.1", "known_error": "In our tests on 28 metals, its plasma frequencies missed the measured ones by 13% in the median and were mostly too high, most of all in the magnets Fe and FeSn, at 1.7 and 2.6 times the measured."}, "notes": ["BoltzTraP2 interpolated the bands from 162 irreducible k-points. The sums over the Fermi surface are at 300 K, without spin–orbit coupling. The plasma frequency is Drude's, unscreened. All electrons are taken to have one mean free path λ, which isn't calculated. Correlations that make electrons heavier are left out."], "values": {"plasma_frequency_eV": 7.73, "rms_fermi_velocity_1e5_m_per_s": 12.1, "resistivity_times_mean_free_path_1e-16_ohm_m2": 10.3, "lowest_plasma_frequency_eV": 6.98, "highest_plasma_frequency_eV": 8.08, "resistivity_times_mean_free_path_along_best_axis_1e-16_ohm_m2": 9.51, "resistivity_times_mean_free_path_along_worst_axis_1e-16_ohm_m2": 12.5}, "structure": {"cell": {"a": 4.463, "c": 5.903}, "sites": [["Mg", "2a", 0, 0, 0], ["Au", "2c", "1/3", "2/3", 0.25], ["Zn", "2d", "1/3", "2/3", 0.75]], "relaxed_in": "r²SCAN", "starting_structure": "a calculated one from the Alexandria database"}, "ground_state": {"method": "r²SCAN", "program": "dft", "energy_above_hull_meV_per_atom": 0, "magnetic_order": "none"}, "notes_on_the_results": {"notes": ["The plasma frequency is 8.08 eV in the ab plane and 6.98 along c, with a root mean square of 7.73. On their own k-mesh, these sums have 0.26 states per eV and atom at the Fermi level.", "The resistivity times λ is 9.51 × 10⁻¹⁶ Ω m² in the ab plane and 12.5 along c, with a harmonic mean of 10.3."]}, "run_times": {"this_property": ["r²SCAN single point with band energies, 3 runs (6 atoms, 567 k-points): from 6 s (bands at 80 k-points) to 30 s (bands at 320 k-points) on 4 vCPUs, summing to 42 s.", "BoltzTraP2, band interpolation and Boltzmann transport, 2 runs (6 atoms): 10 s (5 bands, 80 irreducible k-points) and 10 s (6 bands, 162 irreducible k-points) on 4 vCPUs (AMD EPYC).", "Together these used 4.1 vCPU-minutes."]}}